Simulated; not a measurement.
{"property": "hyperfine couplings of a paramagnetic defect, as ESR and ENDOR would see them", "host": "β-Si₃N₄", "formula": "Si3N4", "defect": "Hg on a site of Si", "symbol": "Hg_Si", "charge": 1, "spin_S": "3/2", "method": "Every coupling is calculated by DFT, and not measured, in the plane-wave PAW program VASP 6.6.1 (a patched build), with the tensors as in Szász, Hornos, Marsman and Gali (Phys. Rev. B 88, 075202). Each is under its method's name: the screened hybrid HSE06; DD-PBE0, an unscreened hybrid with a share of 1/ε∞ = 0.248 of exact exchange (with ε∞ from r²SCAN in our DFT code); the meta-GGA r²SCAN; or the GGA PBEsol. With less exact exchange a trapped carrier tends to spread further. The cell has 168 sites, on r²SCAN's lattice from our DFT code, with the Γ point alone, a cutoff of 400 eV and the PAW files Hg, N and Si_GW. The starting structure and the spin came from an earlier search over sites, shapes and spins, in r²SCAN and HSE06 in our DFT code. HSE06 relaxed it at that spin, aiming at forces under 0.05 eV/Å. Each method was then made self-consistent at that one structure and spin, from HSE06's orbitals. The contact term includes VASP's perturbative term for the core's polarisation at N, which VASP finds with a GGA's potential in every method. It leaves out the frozen core's polarisation at Hg and Si. No zero-field splitting is given, since this method can't give one for spins on heavier atoms or on separate anions. The calculation is scalar-relativistic, with no spin–orbit coupling, and so has no g shift and no orbital term. It has no vibrations either. Nuclear spins, moments and abundances are from EasySpin's table, after Stone (IAEA INDC(NDS)-0658 and 0650).", "lab_check": "For nuclei other than transition-metal guests' own, the method passed its check against 73 measured couplings of 45 centres: HSE06's median error in a coupling's size was 7%, with 65 within 30%. DD-PBE0's was 7%, r²SCAN's 10% and PBEsol's 19%. HSE06's median error in 16 measured quadrupole couplings' sizes was 8%, and 58 of 71 centres had the point group of their source's model. Signs weren't checked, and many of the measured values were read from abstracts or from others' tables. Another 8 measured centres have no finished calculation.", "known_error": "In tests in HSE06 on a few centres, the largest coupling of the atom with the most spin changed by up to 7% in a cell twice as large (5 centres, in SiC, AlN, Si₃N₄ and HfO₂), by up to 3% with a higher cutoff and finer grids (9 centres), and by under 1% when relaxed further (10). In the first two of those tests, weaker couplings changed by up to 11% and 6%. All of those were at the Γ point. For five more centres in smaller cells of InGaZnO₄, In₂O₃ and ZnO, three of them at a mean-value point, the higher cutoff and finer grids changed none by over 4%. In narrower gaps the spin reaches further, and the errors are larger: for Se⁺ in Si, in PBEsol, 512 sites on a mesh changed the nearest Si's coupling by about 20%, and a weaker one by over a factor of two. Each PAW file was tested on a few small radicals or free ions, against all-electron X2C in PySCF in the same functional, with the coupling's operator by our own code. Each isotope below has VASP's error in a for the worst test with s-like spin, and for the worst with pure p or d spin, whose a comes from polarisation alone, where there was such a test. Those errors are percentages of the all-electron HSE06 value, and a positive one lies on the side away from zero. With p or d spin, much of r²SCAN's and PBEsol's difference from HSE06 in a is this error in the core's treatment, so b and the atoms' spins compare the functionals more fairly. The field gradients weren't tested in that way. Quadrupole couplings of B, Zn, Ga, Ge and In may be somewhat off. Searching 47 defects again, with three times the random moves, found a state that was over 0.1 eV lower at 5 of their 154 stable charges (3%), all in oxides.", "definitions": "Couplings are for H = S·A·I, with the state's whole spin S, and include the sign of the isotope's magnetic moment. The isotropic part a is the contact term. The axial part b is half of the dipolar principal value of largest size, so an axial tensor has a + 2b along its axis and a − b across it. At g = 2, 28.0 MHz splits a line by 1 mT. Vzz is the electric field gradient's principal value of largest size, and η is |Vxx − Vyy|/|Vzz|. In the methods other than HSE06, b and Vzz are from the principal values whose axes lie nearest to HSE06's. An atom's spin is the net spin, in electrons, of all the space that is nearer to it than to any other atom, so a vacancy's is shared among its neighbours. The parts by angular momentum are those within its PAW sphere, which misses much of a diffuse orbital and can take in some of a neighbour's. Places are in Å from the defect's middle. They and the axes are in the Cartesian frame of the primitive cell below. A small v is a vacancy.", "notes": ["Another state, with Sz = 1/2, was relaxed too, and in HSE06 lies 0.02 eV above this one, which is too close to tell which is the ground state. That one has opposed spins, and so is a mixture of spin states, whose own energies usually lie further apart.", "The a of Hg is rough here, as it leaves out the core's polarisation. VASP's term for that is 20% of it in HSE06, 20% of it in DD-PBE0, 26% of it in r²SCAN and 44% of it in PBEsol."], "structure_in_HSE06": {"in_words": "One Hg lies on a 4-fold site of Si, with 4 N at 2.04 to 2.15 Å.", "atoms_as_element_x_y_z_spin": ["Hg 0.00 0.00 0.00 0.13", "N -0.12 0.98 1.79 0.08", "N -0.07 1.02 -1.79 0.66", "N 1.62 -1.38 0.02 0.79", "N -1.57 -1.47 0.03 0.61"]}, "spin_on_all_atoms_by_element": {"HSE06": {"Hg": 0.13, "N": 2.87, "Si": 0.0}, "DD-PBE0": {"Hg": 0.13, "N": 2.86, "Si": 0.0}, "r²SCAN": {"Hg": 0.16, "N": 2.85, "Si": -0.02}, "PBEsol": {"Hg": 0.18, "N": 2.77, "Si": 0.04}}, "isotopes": {"¹⁹⁹Hg": {"I": "1/2", "γ/2π_MHz/T": 7.712, "natural_abundance_percent": 16.87, "tests_on_radicals": {"with s-like spin": {"all_electron_a_in_HSE06_MHz": 6331, "VASP's_error_percent": {"HSE06": 7, "r²SCAN": 8, "PBEsol": 13}}, "VASP's_error_in_b_in_HSE06_percent": 9}}, "¹⁴N": {"I": "1", "γ/2π_MHz/T": 3.078, "Q_barn": 0.02044, "natural_abundance_percent": 99.632, "tests_on_radicals": {"with s-like spin": {"all_electron_a_in_HSE06_MHz": 127, "VASP's_error_percent": {"HSE06": 2, "r²SCAN": 13, "PBEsol": 5}}, "with pure p spin": {"all_electron_a_in_HSE06_MHz": 26.2, "VASP's_error_percent": {"HSE06": 6, "r²SCAN": 67, "PBEsol": 22}}, "VASP's_error_in_b_in_HSE06_percent": 3}}, "²⁹Si": {"I": "1/2", "γ/2π_MHz/T": -8.465, "natural_abundance_percent": 4.6832, "tests_on_radicals": {"with s-like spin": {"all_electron_a_in_HSE06_MHz": -416, "VASP's_error_percent": {"HSE06": 1, "r²SCAN": -5, "PBEsol": 2}}, "with pure p spin": {"all_electron_a_in_HSE06_MHz": -145, "VASP's_error_percent": {"HSE06": 3, "r²SCAN": -15, "PBEsol": 8}}, "VASP's_error_in_b_in_HSE06_percent": -1}}}, "about_the_shells": "No symmetry was imposed on the runs. The approximate point group has those of the crystal's operations that keep the nearby atoms within 0.07 Å (0.2 Å in a flexible network, if its bonds match), and the main spins and their couplings within 15%, in HSE06 or on a mesh if one was run. Spins and tensors are averaged over it, since the supercell and its k-point often have less symmetry than the defect. Where they split like nuclei by more than that, the group found is too low. A shell is the nuclei of one element that lie about as far from the defect's middle and whose principal values match within about 5% of the largest, by symmetry or by chance. Its values are their mean, and its place, neighbours and axis are those of one of them. Only the defect's own atoms, those with the most spin and the most strongly coupled are given, and none that lies nearly as close to the defect's image in the next cell. The values are for one frozen structure, whose spin can be gathered on fewer atoms than ESR finds. A real centre that hops or tunnels between like distortions shows their average, and one on another of the host's sites may differ.", "approximate_point_group": "C1", "shells": [{"nucleus": "¹⁹⁹Hg", "count": 1, "role": "the defect's own", "place_Å": "0.00 0.00 0.00", "from_the_nearest_atom_with_the_most_spin_Å": 2.13, "neighbours": "4 N at 2.04 to 2.15 Å", "spin_on_each_atom": {"HSE06": 0.132, "DD-PBE0": 0.132, "r²SCAN": 0.16, "PBEsol": 0.184}, "spin_in_its_sphere_in_HSE06": {"s": -0.02, "p": 0.009, "d": 0.137}, "isotropic_a_MHz": {"HSE06": -480, "DD-PBE0": -478, "r²SCAN": -401, "PBEsol": -242}, "axial_b_MHz": {"HSE06": 18.4, "DD-PBE0": 18.6, "r²SCAN": 15.7, "PBEsol": 6.96}, "principal_values_in_HSE06_MHz": [-513, -485, -444], "axis_of_b_in_HSE06": "0.73 0.66 -0.19"}, {"nucleus": "¹⁴N", "count": 1, "role": "the one with the most spin in HSE06", "place_Å": "1.62 -1.38 0.02", "neighbours": "2 Si at 1.74 Å and 1 Hg at 2.13 Å", "spin_on_each_atom": {"HSE06": 0.794, "DD-PBE0": 0.795, "r²SCAN": 0.758, "PBEsol": 0.655}, "spin_in_its_sphere_in_HSE06": {"s": 0.022, "p": 0.537}, "isotropic_a_MHz": {"HSE06": 11.2, "DD-PBE0": 11.0, "r²SCAN": 18.6, "PBEsol": 8.7}, "core's_part_of_a_in_HSE06_MHz": -13.2, "axial_b_MHz": {"HSE06": 11.6, "DD-PBE0": 11.6, "r²SCAN": 10.4, "PBEsol": 6.92}, "principal_values_in_HSE06_MHz": [34.3, -2.21, 1.4], "axis_of_b_in_HSE06": "-0.01 0.01 1.00", "quadrupole_coupling_eQVzz/h_MHz": {"HSE06": 3.98, "DD-PBE0": 4.02, "r²SCAN": 3.23, "PBEsol": 1.51}, "η_in_HSE06": 0.25}, {"nucleus": "¹⁴N", "count": 1, "place_Å": "-0.07 1.02 -1.79", "from_the_nearest_atom_with_the_most_spin_Å": 3.45, "neighbours": "2 Si at 1.71 to 1.73 Å and 1 Hg at 2.06 Å", "spin_on_each_atom": {"HSE06": 0.658, "DD-PBE0": 0.664, "r²SCAN": 0.495, "PBEsol": 0.384}, "spin_in_its_sphere_in_HSE06": {"s": 0.017, "p": 0.449}, "isotropic_a_MHz": {"HSE06": 7.86, "DD-PBE0": 7.72, "r²SCAN": 9.96, "PBEsol": 3.09}, "core's_part_of_a_in_HSE06_MHz": -11.1, "axial_b_MHz": {"HSE06": 9.95, "DD-PBE0": 10.1, "r²SCAN": 6.85, "PBEsol": 4.48}, "principal_values_in_HSE06_MHz": [27.8, -3.38, -0.81], "axis_of_b_in_HSE06": "0.96 -0.16 0.25", "quadrupole_coupling_eQVzz/h_MHz": {"HSE06": 3.57, "DD-PBE0": 3.63, "r²SCAN": 1.99, "PBEsol": 1.07}, "η_in_HSE06": 0.12}, {"nucleus": "¹⁴N", "count": 1, "place_Å": "-1.57 -1.47 0.03", "from_the_nearest_atom_with_the_most_spin_Å": 3.19, "neighbours": "2 Si at 1.71 Å and 1 Hg at 2.15 Å", "spin_on_each_atom": {"HSE06": 0.613, "DD-PBE0": 0.618, "r²SCAN": 0.516, "PBEsol": 0.416}, "spin_in_its_sphere_in_HSE06": {"s": 0.015, "p": 0.418}, "isotropic_a_MHz": {"HSE06": 6.96, "DD-PBE0": 6.79, "r²SCAN": 11.2, "PBEsol": 4.92}, "core's_part_of_a_in_HSE06_MHz": -10.3, "axial_b_MHz": {"HSE06": 10.1, "DD-PBE0": 10.2, "r²SCAN": 8.46, "PBEsol": 5.67}, "principal_values_in_HSE06_MHz": [27.2, -3.47, -2.82], "axis_of_b_in_HSE06": "-0.09 1.00 0.00", "quadrupole_coupling_eQVzz/h_MHz": {"HSE06": 4.2, "DD-PBE0": 4.24, "r²SCAN": 3.44, "PBEsol": 2.21}, "η_in_HSE06": 0.52}, {"nucleus": "²⁹Si", "count": 1, "place_Å": "3.12 -0.49 0.02", "from_the_nearest_atom_with_the_most_spin_Å": 1.74, "neighbours": "4 N at 1.71 to 1.74 Å", "spin_on_each_atom": {"HSE06": 0.0, "DD-PBE0": 0.0, "r²SCAN": -0.002, "PBEsol": 0.004}, "spin_in_its_sphere_in_HSE06": {"s": -0.003, "p": -0.008, "d": 0.006}, "isotropic_a_MHz": {"HSE06": 9.77, "DD-PBE0": 9.77, "r²SCAN": 9.41, "PBEsol": 6.42}, "axial_b_MHz": {"HSE06": -0.13, "DD-PBE0": -0.13, "r²SCAN": -0.09, "PBEsol": -0.24}, "principal_values_in_HSE06_MHz": [10.0, 9.8, 9.52], "axis_of_b_in_HSE06": "0.99 0.07 0.09"}, {"nucleus": "²⁹Si", "count": 1, "place_Å": "1.22 -3.08 0.03", "from_the_nearest_atom_with_the_most_spin_Å": 1.74, "neighbours": "4 N at 1.71 to 1.74 Å", "spin_on_each_atom": {"HSE06": 0.005, "DD-PBE0": 0.005, "r²SCAN": 0.002, "PBEsol": 0.007}, "spin_in_its_sphere_in_HSE06": {"s": -0.003, "p": -0.007, "d": 0.008}, "isotropic_a_MHz": {"HSE06": 9.58, "DD-PBE0": 9.56, "r²SCAN": 9.69, "PBEsol": 7.02}, "axial_b_MHz": {"HSE06": -0.11, "DD-PBE0": -0.11, "r²SCAN": -0.12, "PBEsol": -0.22}, "principal_values_in_HSE06_MHz": [9.75, 9.63, 9.37], "axis_of_b_in_HSE06": "0.68 0.73 0.01"}, {"nucleus": "²⁹Si", "count": 2, "place_Å": "-2.28 -1.74 -1.50", "from_the_nearest_atom_with_the_most_spin_Å": 4.2, "neighbours": "4 N at 1.71 to 1.75 Å", "spin_on_each_atom": {"HSE06": -0.003, "DD-PBE0": -0.003, "r²SCAN": -0.003, "PBEsol": 0.002}, "spin_in_its_sphere_in_HSE06": {"s": -0.003, "p": -0.008, "d": 0.005}, "isotropic_a_MHz": {"HSE06": 8.76, "DD-PBE0": 8.79, "r²SCAN": 7.84, "PBEsol": 5.23}, "axial_b_MHz": {"HSE06": 0.15, "DD-PBE0": 0.15, "r²SCAN": 0.13, "PBEsol": 0.14}, "principal_values_in_HSE06_MHz": [9.06, 8.73, 8.49], "axis_of_b_in_HSE06": "-0.40 0.86 0.31"}, {"nucleus": "²⁹Si", "count": 1, "place_Å": "-0.02 -0.17 -3.02", "from_the_nearest_atom_with_the_most_spin_Å": 3.66, "neighbours": "4 N at 1.71 to 1.74 Å", "spin_on_each_atom": {"HSE06": 0.002, "DD-PBE0": 0.002, "r²SCAN": 0.001, "PBEsol": 0.007}, "spin_in_its_sphere_in_HSE06": {"s": -0.003, "p": -0.007, "d": 0.007}, "isotropic_a_MHz": {"HSE06": 8.94, "DD-PBE0": 8.96, "r²SCAN": 7.91, "PBEsol": 5.04}, "axial_b_MHz": {"HSE06": 0.16, "DD-PBE0": 0.16, "r²SCAN": 0.12, "PBEsol": 0.05}, "principal_values_in_HSE06_MHz": [9.26, 8.83, 8.72], "axis_of_b_in_HSE06": "0.77 0.51 0.38"}], "agreement_between_methods": {"about": "Each is against HSE06. The overlap is 1 − Σ|s − s′|/Σ(|s| + |s′|) over all atoms, and is 1 where their spins are the same. The counts and the mean are over the shells above that have a principal value of 5 MHz or more in HSE06, and the mean is of the changes' sizes, in the principal value whose axis lies nearest to that of HSE06's largest. DD-PBE0 has nearly HSE06's share of exact exchange in this host, so their agreement is little test.", "DD-PBE0": {"overlap_of_the_atoms'_spins": 1.0, "shells_with_the_same_sign_of_a": "8 of 8", "same_strongest_shell": true, "mean_change_in_the_largest_principal_value_percent": 0}, "r²SCAN": {"overlap_of_the_atoms'_spins": 0.9, "shells_with_the_same_sign_of_a": "8 of 8", "same_strongest_shell": true, "mean_change_in_the_largest_principal_value_percent": 10}, "PBEsol": {"overlap_of_the_atoms'_spins": 0.79, "shells_with_the_same_sign_of_a": "8 of 8", "same_strongest_shell": true, "mean_change_in_the_largest_principal_value_percent": 40}}, "host_crystal": {"space_group": "P6_3/m", "primitive_cell_Å": ["0.0000 0.0000 -2.9061", "3.8027 -6.5865 0.0000", "-7.6055 0.0000 0.0000"], "supercell_matrix": [[0, 2, 1], [0, 1, -1], [-4, -1, 0]], "nearest_image_Å": 13.2}, "run_times": ["a rough start in PBEsol or PBEsol+U, an HSE06 relaxation, and the couplings in HSE06 and then in the three other methods, in VASP (168 atoms): 5,517 s on 16 vCPUs (AMD EPYC).", "a rough start in PBEsol or PBEsol+U and an HSE06 relaxation of the other state, in VASP (168 atoms): 2,435 s on 16 vCPUs (AMD EPYC)."]}